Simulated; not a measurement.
{"formula": "Ca3Cu2O4F2", "space_group": "I4/mmm", "property": "Bader charges", "method": {"name": "r²SCAN+U (U = 3 eV on Cu), with Bader's analysis of the density", "program": "our DFT code", "known_error": "In our tests on over 100 crystals, our DFT code's and VASP's mean charges of an element differed by 0.01 e in the median, and by about 0.3 e at most, in perchlorates, where our DFT code's match a calculation with all the electrons."}, "notes": ["Sites are numbered by element in the order of the structure's list, and are given only where an element's atoms differ by 0.05 e or more.", "A Bader charge is not an oxidation state: in a salt it's usually smaller, and in an alloy it also counts how the atoms share the space.", "Our own script averages the atoms' charges, and gives any maximum of the density on a bond between two like atoms of a non-metal or metalloid to those atoms.", "The remaining notes are on the crystal's structure and ground state.", "In our tests on ten oxides and oxychlorides of divalent Cu, the gap in r²SCAN with a U missed measured ones by 0.4 eV on average, and was from 1.0 too narrow to 0.4 too wide.", "r²SCAN+U can choose the wrong magnetic order, or give one to a crystal that really has none."], "values": {"mean_charges_e": {"Ca": 1.61, "Cu": 1.09, "O": -1.32, "F": -0.87}, "charges_of_unlike_sites_e": {"Ca1": 1.57, "Ca2": 1.63}, "mean_basin_volumes_Å3": {"Ca": 11.9, "Cu": 9.8, "O": 12.1, "F": 16.1}}, "structure": {"cell": {"a": 3.821, "c": 18.583}, "sites": [["Ca", "2a", 0, 0, 0], ["Ca", "4e", 0, 0, 0.1669], ["Cu", "4e", 0, 0, 0.4168], ["O", "8g", 0, 0.5, 0.086], ["F", "4e", 0, 0, 0.2875]], "relaxed_in": "r²SCAN+U (U = 3 eV on Cu)", "starting_structure": "a calculated one from the Open Quantum Materials Database"}, "ground_state": {"method": "r²SCAN+U", "program": "our DFT code", "energy_above_hull_meV_per_atom": 69, "magnetic_order": "antiferromagnetic"}, "run_times": {"this_property": ["Our DFT code, r²SCAN+U single point with Bader charges (22 atoms, 144 k-points, spin-polarised): 28 s on 16 vCPUs (AMD EPYC)."]}}